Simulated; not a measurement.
{"formula": "Y2Ir3Ge", "space_group": "P6_3/mmc", "property": "plasma frequency and Fermi velocity", "method": {"name": "r²SCAN", "program": "The DFT code and BoltzTraP2 26.3.1", "known_error": "In our tests on 28 metals, its plasma frequencies missed the measured ones by 13% in the median and were mostly too high, most of all in the magnets Fe and FeSn, at 1.7 and 2.6 times the measured."}, "notes": ["BoltzTraP2 interpolated the bands from 549 irreducible k-points. The sums over the Fermi surface are at 300 K, without spin–orbit coupling. The plasma frequency is Drude's, unscreened. All electrons are taken to have one mean free path λ, which isn't calculated. Correlations that make electrons heavier are left out."], "structure": {"cell": {"a": 5.525, "c": 8.073}, "sites": [["Y", "4f", "1/3", "2/3", 0.063], ["Ir", "6h", 0.8298, 0.6596, 0.25], ["Ge", "2a", 0, 0, 0]], "relaxed_in": "r²SCAN", "starting_structure": "a calculated one from the Alexandria database"}, "values": {"plasma_frequency_eV": 3.31, "rms_fermi_velocity_1e5_m_per_s": 3.5, "resistivity_times_mean_free_path_1e-16_ohm_m2": 17.1, "lowest_plasma_frequency_eV": 2.75, "highest_plasma_frequency_eV": 4.22, "resistivity_times_mean_free_path_along_best_axis_1e-16_ohm_m2": 11.5, "resistivity_times_mean_free_path_along_worst_axis_1e-16_ohm_m2": 22.6}, "ground_state": {"method": "r²SCAN", "program": "dft", "energy_above_hull_meV_per_atom": 56, "magnetic_order": "none"}, "notes_on_the_results": {"notes": ["The plasma frequency is 2.75 eV in the ab plane and 4.22 along c, with a root mean square of 3.31. On their own k-mesh, these sums have 0.61 states per eV and atom at the Fermi level.", "The resistivity times λ is 22.6 × 10⁻¹⁶ Ω m² in the ab plane and 11.5 along c, with a harmonic mean of 17.1."]}, "run_times": {"this_property": ["r²SCAN single point with band energies (12 atoms, 245 k-points, bands at 48 k-points): 19 s on 4 vCPUs (AMD EPYC).", "r²SCAN single point with band energies, 6 runs (12 atoms, 245 k-points): from 10 s (bands at 95 k-points) to 21 s (bands at 549 k-points) on 16 vCPUs (AMD EPYC), summing to 95 s.", "BoltzTraP2, band interpolation and Boltzmann transport, 4 runs (12 atoms, 8 bands): from 3 s (48 irreducible k-points) to 5 s (549 irreducible k-points) on 4 vCPUs (Intel Xeon), summing to 14 s.", "Together these used 28 vCPU-minutes."]}}